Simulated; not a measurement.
{"formula": "LaAsO3", "space_group": "R3m", "property": "orbital make-up of the electronic states", "method": {"name": "r²SCAN, with Löwdin's projections of the states", "program": "our DFT code", "known_error": "In our tests on 61 crystals, our DFT code and VASP agreed within 0.05 eV on a centre and 1 point on a share nine times in ten, but another choice of orbitals often changes a share by 10 to 60% of itself, and typically moves a centre by 0.1 eV, or by 0.3 for an early metal's d and 0.7 for a metal's p."}, "notes": ["Our DFT code projects the states on free atoms' orbitals, made orthogonal by Löwdin's method, and our own script averages over energy, so counts and shares are approximate.", "A shell's centre is the mean energy of the middle 80% of its filled states, over all its element's atoms, and its marks are the means around their 10% and 90% points. Its count includes its share of the bonds, so a formally empty shell has one too.", "What a shell has below the lowest energy that is counted, as in the 2s bands of N, O and F, is left out, so its count can be short.", "Energies are from the valence-band top, and states are counted down to −12 eV, or −17 for As 4s. A shell may have gaps between its marks, so its centre is a mean and needn't be a level. Weight in a distant band can pull a mark far out, and the centre too.", "The shares of the highest filled and the lowest empty state are means over any states that are degenerate with them. Those within 0.3 eV can differ, since a flatter band nearby can outweigh that state.", "The rest of the states lies in shells that aren't named, such as most elements' outer s, or in no orbital, as between the atoms. Most metals' empty p shells aren't projected on, so their neighbours' counts and shares take in part of that weight.", "The d shell of La is wide enough to take in part of the neighbours' states, so its weight in the filled states can be too high.", "The f shell of La is empty in the free atom, so its count is mixed in from other states, and its weight in the filled states depends much on the projection.", "r²SCAN puts the empty f levels of La too low, so their share of the lowest empty states can be too high.", "The remaining notes are on the crystal's structure and ground state.", "The gap in r²SCAN is typically 20 to 30% too narrow, by our tests."], "caution": "The crystal's structure or ground state is in some doubt; see the notes after the results.", "values": {"filled_shells": {"La 5d": {"electrons_per_atom": 1.1, "centre_eV": -2.53, "lower_mark_eV": -4.7, "upper_mark_eV": -0.9}, "La 4f": {"electrons_per_atom": 0.2, "centre_eV": -1.75, "lower_mark_eV": -4.2, "upper_mark_eV": -0.3}, "As 4s": {"electrons_per_atom": 1.3, "centre_eV": -6.41, "lower_mark_eV": -8.9, "upper_mark_eV": -0.1}, "As 4p": {"electrons_per_atom": 1.7, "centre_eV": -3.01, "lower_mark_eV": -4.1, "upper_mark_eV": -0.1}, "O 2p": {"electrons_per_atom": 4.8, "centre_eV": -2.04, "lower_mark_eV": -4.5, "upper_mark_eV": -0.4}}, "shares_within_0.3_eV_of_the_valence_band_top_percent": {"O 2p": 59, "As 4p": 19, "As 4s": 14, "La 5d": 2, "La 4f": 1, "the rest": 5}, "shares_within_0.3_eV_of_the_conduction_band_bottom_percent": {"As 4p": 26, "La 4f": 24, "La 5d": 10, "O 2p": 9, "As 4s": 1, "the rest": 29}, "shares_of_the_highest_filled_state_percent": {"O 2p": 57, "As 4p": 21, "As 4s": 16, "La 4f": 1, "La 5d": 1, "the rest": 4}, "shares_of_the_lowest_empty_state_percent": {"As 4p": 28, "La 4f": 17, "La 5d": 10, "O 2p": 10, "the rest": 35}}, "structure": {"cell": {"a": 6.46, "c": 8.37}, "sites": [["La", "3a", 0, 0, 0], ["As", "3a", 0, 0, 0.3627], ["O", "9b", 0.1987, 0.8013, 0.9142]], "relaxed_in": "r²SCAN", "starting_structure": "a calculated one from the Alexandria database"}, "ground_state": {"method": "r²SCAN", "program": "our DFT code", "energy_above_hull_meV_per_atom": 136, "magnetic_order": "none"}, "notes_on_the_results": {"notes": ["The remaining notes are on the crystal's structure and ground state.", "The crystal lies 136 meV per atom above another structure of this formula, one from Alexandria in space group P2_1/c.", "Another structure of this formula, one from the Materials Project in space group P2_1/m, lies 132 meV per atom below the crystal."]}, "run_times": {"this_property": ["Our DFT code, r²SCAN single point with density of states (5 atoms, 6×6×6 k-mesh, 12×12×12 k-mesh for the density of states): 46 s on 4 vCPUs (Intel Xeon)."]}}